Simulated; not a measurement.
{"formula": "Cs3Mg2Br5Cl2", "space_group": "I4/mmm", "property": "Bader charges", "method": {"name": "r²SCAN+rVV10, with Bader's analysis of the density", "program": "our DFT code", "known_error": "In our tests on over 100 crystals, our DFT code's and VASP's mean charges of an element differed by 0.01 e in the median, and by about 0.3 e at most, in perchlorates, where our DFT code's match a calculation with all the electrons."}, "notes": ["A Bader charge is not an oxidation state: in a salt it's usually smaller, and in an alloy it also counts how the atoms share the space.", "Our own script averages the atoms' charges, and gives any maximum of the density on a bond between two like atoms of a non-metal or metalloid to those atoms.", "The remaining notes are on the crystal's structure and ground state.", "The gap of a halide in r²SCAN+rVV10 is typically 25 to 35% too narrow, by our tests."], "values": {"mean_charges_e": {"Cs": 0.86, "Mg": 1.73, "Br": -0.85, "Cl": -0.88}, "mean_basin_volumes_Å3": {"Cs": 37.7, "Mg": 5.9, "Br": 36.0, "Cl": 37.3}}, "structure": {"cell": {"a": 5.335, "c": 27.449}, "sites": [["Cs", "2a", 0, 0, 0], ["Cs", "4e", 0, 0, 0.1858], ["Mg", "4e", 0, 0, 0.4001], ["Br", "2b", 0, 0, 0.5], ["Br", "8g", 0, 0.5, 0.0959], ["Cl", "4e", 0, 0, 0.3109]], "relaxed_in": "r²SCAN+rVV10", "starting_structure": "a calculated one from the Alexandria database"}, "ground_state": {"method": "r²SCAN+rVV10", "program": "our DFT code", "energy_above_hull_meV_per_atom": 39, "magnetic_order": "none"}, "notes_on_the_results": {"notes": ["The basins leave out 3% of the cell, where the density is under 0.001 electrons per bohr³."]}, "run_times": {"this_property": ["Our DFT code, r²SCAN+rVV10 single point with Bader charges (12 atoms, 100 k-points): 25 s on 4 vCPUs (Intel Xeon)."]}}